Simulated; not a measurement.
{"formula": "La2ScCrSe6", "space_group": "P2_1/c", "property": "magnetic ordering temperature, exchange couplings and magnons", "method": {"name": "r²SCAN fit to collinear orders' energies, with a classical Monte Carlo", "program": "The DFT code and UppASD 6.0.2", "known_error": "On insulators in our tests, it came within a quarter of the measured ordering temperature for 8 of 17, and was mostly too high."}, "notes": ["The couplings are from the energies of collinear orders, with the relaxed crystal held. 13 runs were made, in cells of up to 40 atoms. The k-meshes have 18 to 36 points.", "The Curie–Weiss temperature is much rougher than an ordering temperature, and can have the wrong sign where couplings compete.", "A coupling's neighbours are the number of such pairs that an atom of its first site has, on average.", "With the same couplings, quantum spins S would have mean-field and Curie–Weiss temperatures (S + 1)/S times as large as these classical ones.", "For Cr, Mn, Fe and Ni, r²SCAN's couplings are about 1.2 to 2.2 times too strong (judging by Alaei et al., arXiv:2504.15764). Classical spins order too low, which partly hides that in the temperature.", "The remaining notes are on the crystal's structure and ground state.", "r²SCAN can choose the wrong magnetic order, or give one to a crystal that really has none."], "caution": "Some of these results are doubtful; see the notes after them.", "structure": {"cell": {"a": 6.739, "b": 7.424, "c": 11.892, "beta": 123.77}, "sites": [["La", "4e", 0.2909, 0.101, 0.752], ["Sc", "2a", 0, 0, 0], ["Cr", "2d", 0.5, 0, 0.5], ["Se", "4e", 0.1439, 0.0222, 0.2574], ["Se", "4e", 0.2372, 0.6822, 0.0527], ["Se", "4e", 0.3813, 0.1946, 0.0535]], "relaxed_in": "r²SCAN", "starting_structure": "a calculated one from the Alexandria database"}, "values": {"curie_temperature_K": 13, "mean_field_temperature_K": 18, "curie_weiss_temperature_K": 18, "model_keeps_the_order": true, "magnon_bandwidth_meV": 4.7, "spin_wave_stiffness_meV_Å2": 20, "exchange_stiffness_pJ_per_m": 0.1, "mean_spins_with_what_they_induce_μB": {"Cr": 3.0}, "chief_couplings": [{"pair": "Cr–Cr", "distance_Å": 7.01, "neighbours": 4, "J_meV": 0.34}, {"pair": "Cr–Cr", "distance_Å": 7.07, "neighbours": 4, "J_meV": 0.25}, {"pair": "Cr–Cr", "distance_Å": 7.42, "neighbours": 2, "J_meV": 1.11}]}, "ground_state": {"method": "r²SCAN", "program": "dft", "energy_above_hull_meV_per_atom": 21, "magnetic_order": "ferromagnetic"}, "notes_on_the_results": {"notes": ["They are fitted to E = −Σ J e·e over pairs of unit vectors, so a positive J favours parallel spins. There are 4 couplings, out to 7.4 Å, which take in those of longer bonds. Of the couplings, 1 is too small to tell from none, and taken as none. The fit misses the energies by 0.22 meV per spin, where those energies span 3.8 meV per spin. So large a misfit could hide weak couplings that matter, so the results are rough.", "All of one atom's couplings add up to: Cr +4.57 meV.", "In the model this order is stable against every small turn, so no spiral, canting or other order lies lower.", "The magnons are from linear spin-wave theory without anisotropy. Their stiffness is the geometric mean of three principal values that run from 8.5 to 52 meV Å².", "The remaining notes are on the crystal's structure and ground state.", "Without a U, the gap in r²SCAN of a compound with moments on an open d shell can be several times too narrow."]}, "run_times": {"this_property": ["r²SCAN single point, 13 runs (spin-polarised): from 18 s (20 atoms, 36 k-points) to 67 s (40 atoms, 24 k-points) on 16 vCPUs, summing to 7.9 min.", "UppASD, classical Heisenberg Monte Carlo temperature scan with the model's ground state and spin waves (2 spins and 10 couplings per cell, supercells of some thousands of spins): 27 s on 16 vCPUs (AMD EPYC).", "Together these used 2.2 vCPU-hours."]}}